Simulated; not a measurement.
{"formula": "MnV2TeO7", "space_group": "P-1", "property": "lattice thermal conductivity", "of": {"temperature_K": 600}, "method": {"name": "the phonons' Boltzmann equation with three-phonon, four-phonon and isotope scattering but none by spins, and wave-like tunnelling between branches, on forces from r²SCAN+U", "program": "The DFT code, phono3py 4.13 and FourPhonon 1.3, with our own scripts for the force constants", "known_error": "In our test of r²SCAN near 300 K on 7 crystals with such strongly damped phonons, it was typically a factor of 1.4 from the measured value, and mostly too low. None of those was a metal or a magnet, or held hydrogen."}, "notes": ["The conductivity is a mean over directions, for the perfect lattice as it is at 0 K, whether or not that survives to this temperature.", "The force constants were fitted to the forces in 142 randomly displaced supercells, with Born charges found by perturbation theory with PBEsol+U, on the crystal as relaxed in that, with a U of 3.9 eV on Mn and 2.4 eV on V.", "The forces are those of the ferromagnetic state that was calculated, at 0 K. Heat that the spins carry is left out, and so is their scattering of phonons. That scattering would lower the lattice's part, above all where the spins are disordered. In our test at 300 K, MnF₂, MnO and MnTe, and NiO and Fe₂O₃ with a U, came out at 0.7 to 1.4 times their measured conductivities, but Cr₂O₃ at 3.4 times.", "The strongest bonds set the cubic forces' share, which says little of a loosely held atom.", "The carriers' medians are weighted by the heat that each mode carries, and that of the free path needn't be the product of the other two. These medians follow whichever modes still carry the heat, so more scattering can raise them.", "Branches are counted from the lowest at each wavevector.", "The phonons' mesh has 343 wavevectors, and a listed mode's share of the heat is that of all its equivalent wavevectors together. The modes nearest Γ also stand for the longer waves that the mesh misses, so their shares, and those of the lowest frequencies, depend on the mesh.", "Tunnelling between branches is in the conductivity, and is left out of the shares of the heat and of the medians.", "An element's sites are numbered in the order in which the structure lists them.", "The heat capacity and the diffusivity too are the vibrations' alone.", "Wavevectors q are in the reciprocal axes of the conventional cell.", "The values leave out spin–orbit coupling.", "The remaining notes are on the crystal's structure and ground state.", "In our tests on oxides, the gap in r²SCAN with a U missed measured ones by 0.5 eV on average, and was about as often too wide as too narrow.", "r²SCAN+U can choose the wrong magnetic order, or give one to a crystal that really has none."], "caution": "Some of these results are doubtful; see the notes after them.", "values": {"conductivity_W_per_m_K": 2.6, "conductivity_by_axis_W_per_m_K": {"a": 3.2, "b": 2.8, "c": 2.2}, "principal_conductivities_W_per_m_K": [1.8, 2.6, 3.2], "isotopically_pure_conductivity_W_per_m_K": 2.6, "conductivity_in_100_nm_grains_W_per_m_K": 2.0, "conductivity_by_axis_within_one_100_nm_grain_W_per_m_K": {"a": 2.6, "b": 2.3, "c": 1.6}, "frequency_below_which_heat_is_carried_in_100_nm_grains_cm-1": {"50%": 53, "90%": 212}, "percent_of_heat_by_the_lowest_three_branches_in_100_nm_grains": 77, "lattice_thermal_diffusivity_mm2_per_s": 0.88, "isochoric_heat_capacity_MJ_per_m3_K": 2.9, "heat_carriers": {"median_free_path_nm": 23, "median_speed_km_per_s": 2.7, "median_lifetime_ps": 7.1, "percent_of_heat_capacity_that_carries_half_the_heat": 0.48}, "frequency_below_which_heat_is_carried_cm-1": {"50%": 48, "90%": 162}, "percent_of_heat_by_frequency_cm-1": {"0 to 50": 54, "50 to 100": 31, "100 to 150": 4, "150 to 200": 3, "200 to 250": 2, "250 to 300": 1, "300 to 350": 1, "over 350": 5}, "percent_of_heat_by_branch": {"1": 31, "2": 30, "3": 22, "4": 2, "5": 1, "6": 1, "7 to 66": 14}, "modes_that_carry_the_most_heat": [{"branch": 1, "at": "q = (0, 0, 1/7)", "equivalent_wavevectors": 2, "frequency_cm-1": 14, "speed_km_per_s": 2.0, "lifetime_ps": 110, "percent_of_heat": 3.0}, {"branch": 3, "at": "q = (0, 0, 1/7)", "equivalent_wavevectors": 2, "frequency_cm-1": 28, "speed_km_per_s": 3.9, "lifetime_ps": 27, "percent_of_heat": 2.7}, {"branch": 2, "at": "q = (0, 1/7, 0)", "equivalent_wavevectors": 2, "frequency_cm-1": 27, "speed_km_per_s": 3.3, "lifetime_ps": 29, "percent_of_heat": 2.5}, {"branch": 1, "at": "q = (1/7, 0, −1/7)", "equivalent_wavevectors": 2, "frequency_cm-1": 20, "speed_km_per_s": 2.6, "lifetime_ps": 44, "percent_of_heat": 2.4}, {"branch": 3, "at": "q = (0, 1/7, 0)", "equivalent_wavevectors": 2, "frequency_cm-1": 42, "speed_km_per_s": 5.0, "lifetime_ps": 10, "percent_of_heat": 2.0}, {"branch": 2, "at": "q = (1/7, 0, 0)", "equivalent_wavevectors": 2, "frequency_cm-1": 28, "speed_km_per_s": 3.3, "lifetime_ps": 25, "percent_of_heat": 1.9}, {"branch": 2, "at": "q = (0, 0, 1/7)", "equivalent_wavevectors": 2, "frequency_cm-1": 16, "speed_km_per_s": 2.2, "lifetime_ps": 56, "percent_of_heat": 1.9}, {"branch": 2, "at": "q = (1/7, 0, −1/7)", "equivalent_wavevectors": 2, "frequency_cm-1": 29, "speed_km_per_s": 3.5, "lifetime_ps": 20, "percent_of_heat": 1.8}], "heat_capacity_weighted_anharmonic_linewidth_percent_of_frequency": 4.1, "cubic_forces_at_classical_thermal_displacements_percent_of_harmonic": 21, "four_phonon_percent_of_heat_carrying_phonons_scattering": 10, "tunnelling_percent_of_conductivity": 20}, "structure": {"cell": {"a": 6.71, "b": 6.906, "c": 7.843, "alpha": 94.22, "beta": 113.66, "gamma": 114.83}, "sites": [["Mn", "2i", 0.0573, 0.4322, 0.3213], ["V", "2i", 0.0081, 0.0671, 0.8268], ["V", "2i", 0.4737, 0.6129, 0.8306], ["Te", "2i", 0.4452, 0.8088, 0.2143], ["O", "2i", 0.0529, 0.1317, 0.3474], ["O", "2i", 0.1542, 0.7568, 0.2463], ["O", "2i", 0.2345, 0.0911, 0.0852], ["O", "2i", 0.2509, 0.595, 0.6173], ["O", "2i", 0.2888, 0.7251, 0.9417], ["O", "2i", 0.3224, 0.3181, 0.8667], ["O", "2i", 0.3538, 0.5147, 0.2457]], "relaxed_in": "r²SCAN+U (U = 1.7 eV on Mn and 1 eV on V)", "starting_structure": "a measured one from the Crystallography Open Database"}, "ground_state": {"method": "r²SCAN+U", "program": "dft", "energy_above_hull_meV_per_atom": 0, "magnetic_order": "ferromagnetic"}, "notes_on_the_results": {"notes": ["The direction of the lowest principal value lies 8° from the normal to a and b.", "The conductivity would be 10% higher without four-phonon scattering, and unchanged in the relaxation-time approximation.", "Our own correction for the longest sound waves, which phono3py's mesh samples poorly, gives 14% of the conductivity.", "The grains' walls are taken to scatter every phonon. The conductivity in grains includes 0.52 W/(m K) of tunnelling, which was calculated again with the walls' scattering added to the modes' widths. The values by axis within one grain include tunnelling.", "Tunnelling isn't calculated again for the mean values without four-phonon scattering and with one isotope of each element, but is held at 0.52 W/(m K).", "By the fitted force constants, the lowest optical mode at Γ is 82 cm⁻¹, with 74% of its kinetic energy on Te, 13% on O and 11% on V; and the lowest mode of the waves that double the cell, at q = (0, 0, 1/2), is 35 cm⁻¹, with 37% of its kinetic energy on Te, 26% on O, 24% on V (12% on V1 and 12% on V2) and 13% on Mn. Under 40 cm⁻¹ the fit can be off by tens of cm⁻¹, and can hide a weak instability. A mode can be low because its atoms are heavy, so these shares needn't show which atom is held most loosely.", "At 600 K its phonons are strongly damped. Heat then also shifts their frequencies, which is left out, and can change the value by a third or more.", "A separate calculation of its harmonic spectrum, by frozen waves, found no imaginary mode at its own wavevectors."]}, "run_times": {"this_property": ["Drawing of randomly displaced supercells: 5 s on 4 vCPUs (Intel Xeon).", "r²SCAN+U single point, 146 runs (spin-polarised): from 16 s (66 atoms, 6 k-points) to 5.2 min (110 atoms, 12 k-points) on 16 vCPUs, summing to 2.8 h.", "PBEsol+U single point, 4 runs (22 atoms, spin-polarised): from 24 s (3×3×3 k-mesh, light settings) to 54 s (36 k-points) on 4 vCPUs (Intel Xeon), summing to 2.5 min.", "PBEsol+U single point (22 atoms, 150 k-points, spin-polarised): 46 s on 16 vCPUs (Intel Xeon).", "PBEsol+U search for the lowest filling of the orbitals, 2 runs (22 atoms, 12 k-points, spin-polarised, light settings): 17 to 55 s each on 4 vCPUs (Intel Xeon).", "PBEsol+U relaxation (22 atoms, 36 k-points, spin-polarised, 7 steps): 14 s on 16 vCPUs (AMD EPYC).", "PBEsol+U single point with band energies, 3 runs (22 atoms, 150 k-points, spin-polarised): from 16 s (bands at 15 k-points) to 54 s (bands at 44 k-points) on 16 vCPUs, summing to 91 s.", "PBEsol+U DFPT permittivity and Born charges with their ground state (22 atoms, 80 k-points, further k-points of its own for the field's response, spin-polarised): 3.2 min on 16 vCPUs (Intel Xeon).", "phono3py and FourPhonon, phonon Boltzmann transport with three-phonon scattering and randomly sampled four-phonon processes, after a fit of force constants to given forces (22 atoms, 343 three-phonon q-points): 23 min on 16 vCPUs (AMD EPYC).", "Together these used 52 vCPU-hours."]}}